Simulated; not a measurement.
{"formula": "Mn6Ru6Ga3Ge", "space_group": "R-3m", "property": "electric field gradients and quadrupole couplings", "method": {"name": "r²SCAN", "program": "dft", "known_error": "In our tests on 74 crystals, none a known magnet or with a U, 83 quadrupole couplings lay typically 10% from the measured ones, but small ones can be far off, and in four salts with nearly degenerate d orbitals Fe's Mössbauer splittings were mostly 1.6 to 3 times too large."}, "notes": ["The gradients are for atoms at rest. Vzz is the tensor's principal value of largest size. A coupling is the size of eQVzz/h, for the isotope's tabulated quadrupole moment Q (Stone, IAEA, INDC(NDS)-0833, 2021). A site's number counts its element's sites in the structure's order.", "The gradients are those of the magnetic state, whose order, uneven filling of the orbitals or slight distortion can give a site a gradient or an asymmetry that the structure's symmetry forbids. Where it makes a site's atoms differ, the largest is given. An NQR line leaves out the hyperfine field of that order, which would split it.", "The remaining notes are on the crystal's structure and ground state.", "r²SCAN can give a metal moments that are too large, or that the real one lacks, and can choose the wrong order.", "r²SCAN's large moments on Mn made several metals' volumes over 5% too large in our tests."], "structure": {"cell": {"a": 4.235, "c": 41.485}, "sites": [["Mn", "6c", 0, 0, 0.0627], ["Mn", "6c", 0, 0, 0.1247], ["Mn", "6c", 0, 0, 0.3739], ["Ru", "6c", 0, 0, 0.1872], ["Ru", "6c", 0, 0, 0.3116], ["Ru", "6c", 0, 0, 0.4371], ["Ga", "3a", 0, 0, 0], ["Ga", "6c", 0, 0, 0.2488], ["Ge", "3b", 0, 0, 0.5]], "relaxed_in": "r²SCAN", "starting_structure": "a calculated one, made by putting other elements into a structure from the Materials Project or the Crystallography Open Database and relaxing it with the learned potential PET-OMat"}, "values": {"sites": {"Mn1": {"Vzz_1e21_V_per_m2": -0.73, "asymmetry": 0.0, "isotope": "55Mn", "quadrupole_coupling_size_MHz": 5.85, "highest_NQR_line_MHz": 1.75}, "Mn2": {"Vzz_1e21_V_per_m2": 0.56, "asymmetry": 0.0, "isotope": "55Mn", "quadrupole_coupling_size_MHz": 4.44, "highest_NQR_line_MHz": 1.33}, "Mn3": {"Vzz_1e21_V_per_m2": 0.42, "asymmetry": 0.0, "isotope": "55Mn", "quadrupole_coupling_size_MHz": 3.32, "highest_NQR_line_MHz": 0.996}, "Ru1": {"Vzz_1e21_V_per_m2": -1.87, "asymmetry": 0.0, "isotope": "101Ru", "quadrupole_coupling_size_MHz": 20.9, "highest_NQR_line_MHz": 6.26}, "Ru2": {"Vzz_1e21_V_per_m2": 0.49, "asymmetry": 0.0, "isotope": "101Ru", "quadrupole_coupling_size_MHz": 5.45, "highest_NQR_line_MHz": 1.63}, "Ru3": {"Vzz_1e21_V_per_m2": 1.32, "asymmetry": 0.0, "isotope": "101Ru", "quadrupole_coupling_size_MHz": 14.6, "highest_NQR_line_MHz": 4.39}, "Ga1": {"Vzz_1e21_V_per_m2": 2.17, "asymmetry": 0.0, "Vzz_axis": "along c (towards a neighbouring Mn)", "isotope": "69Ga", "quadrupole_coupling_size_MHz": 8.99, "highest_NQR_line_MHz": 4.49}, "Ga2": {"Vzz_1e21_V_per_m2": -1.43, "asymmetry": 0.0, "Vzz_axis": "along c (towards a neighbouring Ru)", "isotope": "69Ga", "quadrupole_coupling_size_MHz": 5.89, "highest_NQR_line_MHz": 2.95}, "Ge": {"Vzz_1e21_V_per_m2": 0.65, "asymmetry": 0.0, "isotope": "73Ge", "quadrupole_coupling_size_MHz": 3.09, "highest_NQR_line_MHz": 0.515}}}, "ground_state": {"method": "r²SCAN", "program": "dft", "energy_above_hull_meV_per_atom": 0, "magnetic_order": "antiferromagnetic"}, "notes_on_the_results": {"notes": ["By Löwdin's projections, Ga1's p orbital along the axis of Vzz holds 0.90 electrons, and the two across it 0.87 each on average; Ga2's p orbital along the axis of Vzz holds 0.91 electrons, and the two across it 0.91 each on average. These counts move charge from anions to cations, so they compare only between sites with like neighbours, and to about 0.03 electron. In our tests an imbalance of under 0.2 electron followed the gradient poorly.", "At Mn1, Mn2, Mn3, Ru1, Ru2, Ru3 and Ge, a coarser mesh of k-points may change the gradient by up to a quarter, or by 0.04 × 10²¹ V/m² where it is small."]}, "run_times": {"this_property": ["r²SCAN single point with electric field gradients, 2 runs (32 atoms, spin-polarised): 58 s (361 k-points) and 71 s (169 k-points) on 16 vCPUs.", "r²SCAN single point (32 atoms, 256 k-points, spin-polarised): 66 s on 16 vCPUs (AMD EPYC).", "Together these used 52 vCPU-minutes."]}}